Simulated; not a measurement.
{"formula": "ThS3", "space_group": "Cmcm", "property": "spin–orbit splittings at the band edges", "method": {"name": "r²SCAN with spin–orbit coupling", "program": "dft", "known_error": "In our tests on 11 semiconductors with no atom heavier than tellurium, r²SCAN's split-off energies were typically 5% under the measured ones (in Carrier and Wei, arXiv:cond-mat/0403409), while its gaps are usually too narrow, and its spin splittings have had only one test against measurement (Sakano et al., arXiv:1205.3005)."}, "notes": ["The bands, and so the gap, were made self-consistent with spin–orbit coupling, with no atom moved.", "The crystal has an inversion, which with time reversal keeps every level twofold, so no band's spins are split.", "Coordinates of k are in the reciprocal axes of the conventional cell.", "The remaining notes are on the crystal's structure and ground state.", "The gap in r²SCAN+rVV10 is typically 20 to 30% too narrow, by our tests."], "caution": "The crystal's structure or ground state is in some doubt; see the notes after the results.", "structure": {"cell": {"a": 5.46, "b": 18.671, "c": 4.149}, "sites": [["Th", "4c", 0, 0.1721, 0.25], ["S", "4c", 0, 0.722, 0.25], ["S", "8g", 0.192, 0.9149, 0.25]], "relaxed_in": "r²SCAN+rVV10", "starting_structure": "a calculated one from the Alexandria database"}, "values": {"r²SCAN_gap_without_the_coupling_eV": 1.96, "r²SCAN_gap_with_the_coupling_eV": 1.97, "valence_top_at": "zone-boundary point k = (0, 1, 0)", "conduction_bottom_at": "near k = (0.51, 0.06, 0)", "valence_spin_splitting_meV": 0, "valence_spin_splitting_coefficient_α_eV_Å": 0, "conduction_spin_splitting_meV": 0, "conduction_spin_splitting_coefficient_α_eV_Å": 0}, "ground_state": {"method": "r²SCAN+rVV10", "program": "dft", "energy_above_hull_meV_per_atom": 52, "magnetic_order": "none"}, "notes_on_the_results": {"notes": ["Without the coupling, neither edge is a threefold level that lies clear of the other bands, so no split-off energy is given.", "The remaining notes are on the crystal's structure and ground state.", "Another structure of this formula, one built by analogy with a form of US₃, in space group P2_1/m, lies 10 meV per atom below the crystal."]}, "run_times": {"this_property": ["r²SCAN single point, 2 runs (8 atoms): 7 s (48 k-points) and 11 s (192 k-points) on 4 vCPUs (Intel Xeon).", "r²SCAN single point with band energies, 2 runs (8 atoms, 48 k-points): 14 s (bands at 33 k-points) and 15 s (bands at 83 k-points) on 4 vCPUs (Intel Xeon).", "r²SCAN+SOC single point with band energies (8 atoms, 48 k-points, with a search for the band edges over many further k-points): 11 s on 16 vCPUs (Intel Xeon).", "Together these used 6.1 vCPU-minutes."]}}